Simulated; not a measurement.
{"formula": "SnS", "space_group": "Cmcm", "property": "point defect", "of": {"defect": "interstitial S"}, "method": {"name": "HSE06 supercell at one k-point, with the atoms held where r²SCAN+rVV10 left them after a search in PBEsol, and corrected for its size", "program": "VASP 6.6.1, with our DFT code for the band gap and the permittivities, and pydefect 0.10.1 for the correction", "known_error": "This sort of defect wasn't checked systematically, but donors' levels deeper than 0.1 eV were 0.3 eV from measured ones on average, and anion vacancies' 0.5 eV."}, "notes": ["Only the nearest neighbours are listed, so longer bonds may be left out.", "The remaining notes are on the crystal's structure and ground state.", "A real form can lie above another if it is made at high pressure or temperature. DFT can also misrank two forms, as r²SCAN puts rutile above anatase, and hcp Co above bcc."], "caution": "Some of these results are doubtful; see the notes after them.", "values": {"host_band_gap_eV": 0.56, "stable_charges": [0], "further_charges_may_be_stable": true, "transition_levels": []}, "structure": {"cell": {"a": 4.062, "b": 11.565, "c": 4.063}, "sites": [["Sn", "4c", 0, 0.1251, 0.25], ["S", "4c", 0, 0.3476, 0.25]], "relaxed_in": "r²SCAN+rVV10", "starting_structure": "a calculated one from the Materials Project"}, "ground_state": {"method": "r²SCAN+rVV10", "program": "our DFT code", "energy_above_hull_meV_per_atom": 23, "magnetic_order": "none"}, "notes_on_the_results": {"notes": ["By its imaginary polar vibration the perfect crystal would distort at 0 K, and these numbers are for the undistorted form.", "Charges from 0 to −2 were calculated, in a supercell of 48 atoms whose images lie 11.6 Å apart. There, at one mean-value k-point, away from Γ, VASP relaxed eleven defect structures with PBEsol, and then, with r²SCAN+rVV10, the best at each charge that the defect held. A relaxation stops, often at its first step in the second functional, once it is predicted to gain under 4 meV more in the first or 8 meV in the second, and that gain is counted. One that runs out of steps may have up to 50 meV left. The size correction (after Kumagai and Oba) uses a static permittivity taken as 20 to over 200 by axis. In our DFT code's perturbation theory with r²SCAN a polar vibration is imaginary, at 97i cm⁻¹, so the crystal has no static permittivity of its own, and that vibration is taken as real and very soft.", "VASP then ran HSE06 on two of the defect's structures and on the perfect cell, with the atoms held. Those are the states that were stable in r²SCAN or might become so, and the hybrid hasn't tested any other charge. The valence-band top is the perfect cell's highest level, moved by r²SCAN's step from its k-point to the true top, and the gap of 0.6 eV is HSE06's by our DFT code. These values leave out spin–orbit coupling, which narrows the ground state's gap by 0.02 eV.", "The defect is neutral at every Fermi level, with no level found in the gap. No positive state was found to be stable in the gap. No negative state was found to be stable in the gap (though the crossing (0/−2) lies only 0.18 eV inside the conduction band).", "Counting from the valence-band top, the study from r²SCAN+rVV10's energies, in the same gap, has no level in the gap.", "At a charge of 0, it has 1 S at 2.03 Å, and one S atom has moved 0.7 Å away from it.", "No run was made at a positive charge, since the search stops where PBEsol shows no level of the defect's own for more holes, so such a state isn't ruled out.", "The remaining notes are on the crystal's structure and ground state.", "The crystal lies 23 meV per atom above another structure of this formula, a measured one (COD 8104281) in space group Pnma.", "In r²SCAN+rVV10, a gap as narrow as this crystal's is often half the real one, or less."]}, "run_times": {"this_property": ["Our DFT code, r²SCAN single point, 2 runs (4 atoms): 3 s (120 k-points) and 7 s (400 k-points) on 4 vCPUs (AMD EPYC).", "Our DFT code, r²SCAN single point with band energies, 5 runs (4 atoms): from 5 s (240 k-points, bands at 10 k-points) to 8 s (240 k-points, bands at 239 k-points) on 4 vCPUs (AMD EPYC), summing to 30 s.", "Our DFT code, HSE06 single point with band energies (4 atoms, 300 k-points, bands at 5 k-points): 54 s on 16 vCPUs (Intel Xeon).", "Our DFT code, r²SCAN DFPT Γ-point phonons, permittivity and Born charges with their ground state (4 atoms, 240 k-points, 750-point k-mesh for the density and further k-points of its own for the field's response): 36 s on 16 vCPUs (AMD EPYC).", "pydefect, finite-size charge corrections, 8 runs: 2 to 3 s each on 4 vCPUs (AMD EPYC), summing to 23 s.", "Its runs, timed or not, include those on the perfect crystal, and the semilocal search for the defect's structures."]}}